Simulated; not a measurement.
{"material": "Fm-3m Cu(100) on Fm-3m LaSb(100)", "family": "joints between two conductors", "design": {"substrate": "LaSb", "film": "Cu", "fit": 1}, "method": "One abrupt interface between two stoichiometric slabs in vacuum, at 0 K, with the film strained to the substrate. Indices are on the axes of each space group's standard setting. Each crystal was relaxed beforehand in r²SCAN+rVV10 in VASP. The learned potential PET-MAD ranked its faces and endings, and with D3 chose the arrangement, and but for magnetic metals and some other magnets set the film's thinning and inner displacements and each slab's far face, which DFT holds as they are. r²SCAN+rVV10 in our DFT code (PAW, 480 eV, dipole correction) relaxed up to 6 Å on each side of the interface, and the same atoms of each slab alone, for up to three pairs of endings. The values are those of the pair with the highest work of separation less the cost of its two cuts, which is the potential's less what the bare slabs gain in DFT.", "check_against_measurements": {"summary": "The works were compared with published values for 30 pairs. The 6 pairs of solid elements, whose values rest on estimated surface energies, were 0.27 J/m² off (root mean square), but the 24 of a metal on a carbide, nitride or boride, mostly measured as liquid drops and then raised by 28% (the median by which the solid metals' calculated surface energies exceed their liquids' measured surface tensions), were 1.3 J/m² too high on average, and their differences hardly beat predicting none (1.15 against 1.26 J/m²). The work functions of 41 faces, nearly all of elements, were 0.31 eV off, and 0.11 eV too low on average. Works between other compounds, and the distance, are unchecked. About a fifth of the library was added after this comparison: most of its magnets, ordered alloys and semimetals, every crystal of over 24 atoms, and those with Pr, Nd or a noble gas.", "properties": {"work of separation": {"bar": "missed, with an error in a change of 1.18 J/m², against a bar of 0.45 and 1.44 for predicting no change", "least_change_taken_as_resolved": "1.45 J/m²"}, "contact potential": {"bar": "missed, with an error in a change of 0.41 eV, against a bar of 0.30 and 0.82 for predicting no change", "least_change_taken_as_resolved": "0.45 eV"}}}, "warnings": ["Nothing tests how far the two crystals would react in time, or whether this interface could be grown. Other faces, endings or oxygen contents can give very different values."], "caution": "Some of these results are doubtful; see the notes after them.", "substrate": {"formula": "LaSb", "space_group": "Fm-3m", "lattice_lengths_A": [6.539, 6.539, 6.539], "face": "(100)", "cells_in_the_ending": 1, "outer_planes_before_relaxing": "LaSb, LaSb at 3.3 Å", "on_the_relaxed_bare_face": "each element's outermost atom lies at a depth of 0.0 Å for Sb and 0.1 Å for La", "bare_work_function_eV": 3.89}, "film": {"formula": "Cu", "space_group": "Fm-3m", "lattice_lengths_A": [3.569, 3.569, 3.569], "face": "(100)", "cells_in_the_ending": 1, "outer_planes_before_relaxing": "Cu, Cu at 1.8 Å", "note": "The lattice lengths are the unstrained crystal's, and the bare levels the strained film's.", "bare_work_function_eV": 4.59}, "fit": "13 cells of Cu(100) on 4 of LaSb(100), with [05-1] along [011], in 85.5 Å² and 123 atoms; the film is strained by +1.6% and +1.6% in the plane and −2.4% along its normal", "values": {"work_of_separation_J_per_m2": 1.74, "shortest_distance_across_A": 2.56, "contact_potential_eV": 0.7}, "standard_errors": {"contact_potential_eV": 0.1}, "definitions": {"work_of_separation_J_per_m2": "The energy to part the interface into two relaxed slabs, with the film still strained.", "shortest_distance_across_A": "The shortest distance between an atom of the substrate and one of the film.", "contact_potential_eV": "The film's work function less the substrate's, on the bare faces that join.", "standard_errors": "Rough allowances for tied endings, a field in a slab, charge in r²SCAN's bands or a semimetal's gap on the k-mesh. They aren't statistical, and leave out the method's own error."}, "search": ["the learned potential PET-MAD, with D3's dispersion, relaxed 32 placings, and has a work of separation of 1.89 J/m² for this one", "LaSb ends, before relaxing and in one cell of its face, in LaSb, LaSb at 3.3 Å"], "other_endings": [], "bonding": "shortest distance across 2.56 Å (Cu–Sb, the film's atom first); contacts within 1.17 times their covalent radii and 0.7 Å of both atoms' shortest: Cu–Sb 10.5 per nm² at 2.56–2.76 Å, Cu–La 14.0 per nm² at 2.84–3.25 Å", "structure": {"cell_A": [[9.247, 0.0, 0.0], [0.0, 9.247, 0.0], [0.0, 0.0, 35.84]], "symbols": "La Sb La Sb La Sb La Sb La Sb La Sb La Sb La Sb La Sb La Sb La Sb La Sb La Sb La Sb La Sb La Sb Cu Cu Cu Cu Cu Cu Cu Cu Cu Cu Cu Cu Cu Cu Cu Cu Cu Cu Cu Cu Cu Cu Cu Cu Cu Cu Cu Cu Cu Cu Cu Cu Cu Cu Cu Cu Cu Cu Cu Cu Cu Cu Cu Cu Cu Cu Cu Cu Cu Cu Cu Cu Cu Cu Cu Cu Cu Cu Cu Cu Cu Cu Cu Cu Cu Cu Cu Cu Cu Cu Cu Cu Cu Cu Cu Cu Cu Cu Cu Cu Cu Cu Cu Cu Cu Cu Cu Cu Cu Cu Cu", "substrate_atoms": 32, "positions_from_the_learned_potential_A": [[2.31, 2.33, 6.81], [9.24, 0.01, 6.65], [0.0, 0.01, 9.94], [2.31, 2.32, 9.97], [2.32, 2.32, 13.22], [0.01, 9.24, 13.19], [9.2, 0.01, 16.36], [2.31, 2.3, 16.52], [2.31, 6.95, 6.81], [9.24, 4.64, 6.65], [0.0, 4.64, 9.94], [2.31, 6.95, 9.97], [2.31, 6.94, 13.21], [0.01, 4.64, 13.2], [9.24, 4.57, 16.37], [2.31, 6.94, 16.77], [6.94, 2.33, 6.81], [4.62, 0.01, 6.65], [4.63, 0.01, 9.94], [6.93, 2.32, 9.97], [6.94, 2.32, 13.17], [4.61, 9.25, 13.2], [4.64, 0.03, 16.37], [6.93, 2.31, 16.32], [6.94, 6.95, 6.81], [4.62, 4.64, 6.65], [4.63, 4.64, 9.94], [6.93, 6.95, 9.97], [6.94, 6.94, 13.22], [4.61, 4.64, 13.2], [4.66, 4.61, 16.37], [6.94, 6.93, 16.52], [6.2, 5.88, 29.19], [5.85, 7.66, 27.51], [6.21, 5.89, 25.77], [5.85, 7.66, 24.06], [6.2, 5.89, 22.35], [5.83, 7.63, 20.62], [6.24, 5.85, 18.85], [0.51, 6.59, 29.19], [0.16, 8.37, 27.51], [0.52, 6.6, 25.77], [0.16, 8.37, 24.06], [0.52, 6.6, 22.35], [0.17, 8.35, 20.6], [0.49, 6.61, 18.81], [7.63, 8.02, 29.19], [7.27, 0.55, 27.51], [7.63, 8.02, 25.77], [7.27, 0.55, 24.06], [7.63, 8.01, 22.36], [7.28, 0.54, 20.68], [7.59, 8.05, 18.85], [4.07, 7.31, 29.19], [3.71, 9.08, 27.51], [4.07, 7.31, 25.77], [3.72, 9.09, 24.06], [4.06, 7.31, 22.35], [3.7, 9.08, 20.6], [4.1, 7.3, 18.83], [1.94, 8.73, 29.19], [1.58, 1.26, 27.51], [1.94, 8.73, 25.77], [1.58, 1.26, 24.06], [1.94, 8.72, 22.35], [1.61, 1.24, 20.62], [1.95, 8.75, 18.82], [9.05, 0.9, 29.19], [8.69, 2.68, 27.51], [9.05, 0.91, 25.77], [8.7, 2.68, 24.06], [9.07, 0.9, 22.37], [8.71, 2.69, 20.67], [9.02, 0.92, 19.04], [6.91, 2.33, 29.19], [6.56, 4.11, 27.51], [6.92, 2.33, 25.77], [6.56, 4.11, 24.06], [6.92, 2.33, 22.36], [6.56, 4.12, 20.67], [6.92, 2.34, 18.87], [5.49, 0.19, 29.19], [5.14, 1.97, 27.51], [5.49, 0.19, 25.77], [5.14, 1.97, 24.06], [5.48, 0.18, 22.37], [5.13, 1.97, 20.68], [5.51, 0.23, 19.05], [3.36, 1.61, 29.19], [3.0, 3.39, 27.51], [3.36, 1.62, 25.77], [3.01, 3.4, 24.06], [3.35, 1.62, 22.35], [2.97, 3.41, 20.62], [3.39, 1.64, 18.85], [1.22, 3.04, 29.19], [0.87, 4.82, 27.51], [1.23, 3.04, 25.77], [0.87, 4.82, 24.06], [1.23, 3.04, 22.35], [0.89, 4.83, 20.6], [1.2, 3.0, 18.85], [8.34, 4.46, 29.19], [7.98, 6.24, 27.51], [8.34, 4.46, 25.77], [7.98, 6.24, 24.06], [8.35, 4.48, 22.36], [8.0, 6.28, 20.62], [8.32, 4.45, 19.04], [4.78, 3.75, 29.19], [4.43, 5.53, 27.51], [4.78, 3.75, 25.77], [4.43, 5.53, 24.06], [4.77, 3.76, 22.37], [4.42, 5.55, 20.6], [4.8, 3.73, 19.05], [2.65, 5.17, 29.19], [2.29, 6.95, 27.51], [2.65, 5.17, 25.77], [2.29, 6.95, 24.06], [2.65, 5.18, 22.35], [2.29, 6.95, 20.61], [2.64, 5.15, 18.82]], "relaxed_positions_A": [[2.31, 2.33, 6.81], [9.24, 0.01, 6.65], [0.0, 0.01, 9.94], [2.31, 2.32, 9.97], [2.31, 2.32, 13.21], [0.01, 9.24, 13.18], [9.21, 0.03, 16.37], [2.31, 2.32, 16.53], [2.31, 6.95, 6.81], [9.24, 4.64, 6.65], [0.0, 4.64, 9.94], [2.31, 6.95, 9.97], [2.31, 6.94, 13.22], [0.01, 4.64, 13.18], [9.22, 4.6, 16.37], [2.31, 6.94, 16.8], [6.94, 2.33, 6.81], [4.62, 0.01, 6.65], [4.63, 0.01, 9.94], [6.93, 2.32, 9.97], [6.93, 2.32, 13.16], [4.61, 9.25, 13.18], [4.65, 0.04, 16.37], [6.94, 2.32, 16.32], [6.94, 6.95, 6.81], [4.62, 4.64, 6.65], [4.63, 4.64, 9.94], [6.93, 6.95, 9.97], [6.93, 6.94, 13.21], [4.61, 4.65, 13.18], [4.65, 4.6, 16.37], [6.94, 6.94, 16.53], [6.2, 5.89, 29.24], [5.85, 7.67, 27.57], [6.21, 5.89, 25.83], [5.85, 7.67, 24.12], [6.2, 5.89, 22.38], [5.84, 7.64, 20.66], [6.25, 5.85, 18.88], [0.51, 6.6, 29.24], [0.16, 8.38, 27.57], [0.52, 6.6, 25.83], [0.16, 8.38, 24.12], [0.52, 6.6, 22.38], [0.17, 8.36, 20.62], [0.48, 6.62, 18.85], [7.63, 8.02, 29.24], [7.27, 0.55, 27.57], [7.63, 8.02, 25.83], [7.27, 0.55, 24.12], [7.63, 8.02, 22.38], [7.28, 0.55, 20.7], [7.59, 8.06, 18.87], [4.07, 7.31, 29.24], [3.71, 9.09, 27.57], [4.07, 7.31, 25.83], [3.72, 9.09, 24.12], [4.06, 7.31, 22.38], [3.7, 9.08, 20.62], [4.11, 7.29, 18.86], [1.94, 8.73, 29.24], [1.58, 1.26, 27.57], [1.94, 8.74, 25.83], [1.58, 1.27, 24.12], [1.94, 8.73, 22.38], [1.61, 1.25, 20.66], [1.96, 8.76, 18.85], [9.05, 0.91, 29.24], [8.69, 2.69, 27.57], [9.05, 0.91, 25.83], [8.7, 2.69, 24.12], [9.07, 0.9, 22.39], [8.7, 2.69, 20.7], [9.03, 0.93, 19.06], [6.92, 2.33, 29.24], [6.56, 4.11, 27.57], [6.92, 2.33, 25.83], [6.56, 4.11, 24.12], [6.92, 2.33, 22.39], [6.56, 4.12, 20.7], [6.92, 2.34, 18.88], [5.49, 0.2, 29.24], [5.14, 1.98, 27.57], [5.5, 0.2, 25.83], [5.14, 1.98, 24.12], [5.49, 0.18, 22.4], [5.13, 1.98, 20.7], [5.51, 0.23, 19.07], [3.36, 1.62, 29.24], [3.0, 3.4, 27.57], [3.36, 1.62, 25.83], [3.01, 3.4, 24.12], [3.36, 1.62, 22.38], [2.97, 3.41, 20.66], [3.4, 1.66, 18.88], [1.22, 3.04, 29.24], [0.87, 4.82, 27.57], [1.23, 3.04, 25.83], [0.87, 4.82, 24.12], [1.23, 3.05, 22.38], [0.89, 4.83, 20.62], [1.19, 3.0, 18.87], [8.34, 4.46, 29.24], [7.98, 6.24, 27.57], [8.34, 4.47, 25.83], [7.99, 6.25, 24.12], [8.35, 4.48, 22.39], [8.0, 6.28, 20.66], [8.33, 4.45, 19.06], [4.78, 3.75, 29.24], [4.43, 5.53, 27.57], [4.78, 3.76, 25.83], [4.43, 5.53, 24.12], [4.77, 3.77, 22.4], [4.42, 5.56, 20.62], [4.81, 3.74, 19.07], [2.65, 5.18, 29.24], [2.29, 6.95, 27.57], [2.65, 5.18, 25.83], [2.29, 6.96, 24.12], [2.65, 5.19, 22.38], [2.29, 6.96, 20.64], [2.63, 5.15, 18.85]], "largest_force_eV_per_A": 0.028}, "notes_on_the_results": {"warnings": ["LaSb has few states at its Fermi level, which its faces, strain or doping can therefore move, and it's calculated without spin–orbit coupling. On this k-mesh its slab shows a gap of 0.19 eV, within which that level is unsure, and the standard errors allow half of it."]}, "run_times": ["structure search with the learned potential PET-MAD and D3 (123 atoms): 204 s on 16 vCPUs (AMD EPYC).", "r²SCAN+rVV10 relaxation of a slab in our DFT code, 3 runs (32 to 123 atoms): 32 to 197 s each on 16 vCPUs (AMD EPYC).", "r²SCAN+rVV10 single point of a slab in our DFT code (123 atoms): 349 s on 60 vCPUs (AMD EPYC).", "r²SCAN+rVV10 single point of a slab in our DFT code, 2 runs (32 to 91 atoms): 61 to 341 s each on 16 vCPUs (AMD EPYC)."]}